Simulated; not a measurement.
{"material": "HfZn₂ on 3C-SiC(110)", "family": "contacts to silicon carbide", "design": {"semiconductor": "3C-SiC", "face": "(110)", "contact": "HfZn2"}, "name": "HfZn₂ on 3C-SiC(110)", "semiconductor": "3C-SiC", "semiconductor_face": "(110)", "contact": "HfZn2", "contact_structure": "relaxed from COD 7221109", "contact_space_group": "Fd-3m", "spin": "none, so any magnetic order is left out", "terminating_element": null, "segregated_element": null, "method": "Periodic cells of alternating semiconductor and contact, each with two interfaces and its own orientation of the contact, which takes the strain. The learned potential PET-MAD chose each cell's endings and arrangement. Our DFT code then relaxed all but the semiconductor's middle in r²SCAN (PAW, 480 eV). A barrier joins r²SCAN's Fermi level to the bulk's HSE06 band edges through the electrostatic potential in that middle, with spin–orbit coupling in the valence edge. It and the interface energy are means of the cell's two interfaces. The interface energy is against the bulk semiconductor and the strained contact, whose strain energy is the learned potential's, at the chemical potentials given, which are in the middle of any range that is left free, and against the pure element for any added atoms. That with no reservoir has each cell at the potentials that favour it least, of those that the two crystals allow. A relaxation has settled once its forces are under 0.12 eV/Å and the next step promises under 0.03 eV, or once they are under 0.35 eV/Å and two steps have gained under 0.03 eV.", "check_against_measurements": {"summary": "This method failed its comparison with measurements on such contacts. Against 8 published barriers of cleanly laid or reacted contacts on bare 6H-SiC, it was 0.39 eV off (root mean square), and 0.18 eV too high on average. Seven more, on oxygen-covered 3C-SiC, were 0.71 eV too low. Over all 15, the difference between two contacts was 0.51 eV off, which is worse than the 0.41 eV of predicting none, and had the right sign in only 12 of 23 pairs that differ by 0.2 eV or more. Most compounds, and interface energies, are unchecked. The calculated gaps are 0.11 to 0.14 eV under the measured ones in Hara's thesis (Kyoto University). So these values are this method's, and aren't known to be a real contact's.", "properties": {}}, "notes": ["with one cell, the barrier is that of the arrangement found, and another search could give a different one", "every interface is clean and at 0 K; the search lets the outer 3 to 4 Å of each crystal mix, which for a reactive metal can take up most or all of the contact, as that may be only 11 Å thick", "the search is short and can miss the lowest arrangement, and the barriers have no image lowering or band bending", "the k-mesh is shifted to leave out the zone's centre, so states at a band's very edge aren't sampled; a negative barrier means that the Fermi level lies in the band, and its size is rough", "VASP supplied the band edges' small steps from the k-mesh to the true extrema, and the spin–orbit shift"], "electron_barrier_eV": 0.85, "hole_barrier_eV": 1.38, "hse06_band_gap_eV": 2.22, "interface_energy_J_per_m2": 1.74, "interface_energy_with_no_reservoir_J_per_m2": 1.81, "values_are": "means over the cells", "cells_without_a_result": 0, "barrier_standard_error_eV": 0.27, "barrier_standard_error_is": "from the 0.27 eV by which such a contact's cells usually scatter", "chemical_potentials_against_the_elements_eV": {"Si": -0.36, "C": -0.36, "Hf": -0.38, "Zn": -0.19}, "cells": [{"contact_face": "(110)", "contact_strains_percent": [3.6, 3.6], "area_angstrom2": 40.2, "formula": "C36Hf12Si36Zn22", "electron_barrier_eV": 0.85, "hole_barrier_eV": 1.38, "interface_energy_J_per_m2": 1.74, "k_mesh": [6, 4, 1], "largest_force_eV_per_angstrom": 0.072, "relaxation_settled": true, "thickest_mixed_layer_angstrom": 0.0, "contact_atoms": 34, "contact_atoms_over_3.6_angstrom_from_the_semiconductors": 22, "structure_from_the_learned_potential": {"lattice_angstrom": [[3.079, 4.354, 0.0], [-6.157, 4.354, 0.0], [0.006, -2.18, 33.374]], "species": ["Hf", "Zn", "Hf", "Zn", "Zn", "Zn", "Zn", "Hf", "Zn", "Hf", "Si", "Si", "C", "Si", "C", "C", "C", "Si", "C", "C", "Si", "Si", "Si", "C", "Si", "C", "Si", "C", "Si", "C", "Si", "C", "Si", "C", "Si", "C", "Si", "C", "Si", "C", "Si", "C", "Si", "C", "Si", "C", "Si", "C", "Si", "C", "Si", "C", "Si", "C", "Si", "C", "Si", "C", "Si", "C", "Si", "C", "Si", "C", "Si", "C", "Si", "C", "Si", "C", "Si", "Si", "C", "C", "C", "Si", "C", "C", "Si", "C", "Si", "Si", "Hf", "Zn", "Hf", "Zn", "Zn", "Zn", "Zn", "Hf", "Zn", "Hf", "Zn", "Zn", "Hf", "Zn", "Zn", "Hf", "Zn", "Zn", "Hf", "Zn", "Zn", "Hf", "Zn", "Zn"], "cartesian_positions_angstrom": [[-1.712, 4.211, -12.988], [-0.104, 1.472, -12.972], [-1.649, 7.486, -12.943], [1.455, 3.66, -12.948], [0.739, 5.821, -11.57], [-4.048, 5.869, -11.514], [-1.625, 5.772, -10.728], [-0.136, 3.129, -10.526], [-3.166, 3.7, -10.464], [-3.188, 8.541, -10.387], [1.54, 2.241, -8.471], [-1.538, 6.567, -8.452], [-3.066, 3.214, -8.453], [-1.555, 2.156, -8.421], [-0.023, 3.29, -8.417], [-3.072, 7.643, -8.418], [-4.614, 5.435, -6.964], [-3.071, 4.342, -6.978], [-1.547, 5.433, -6.935], [1.54, 5.414, -6.91], [-0.015, 4.352, -6.918], [0.006, -0.003, -6.92], [-1.54, 6.53, -5.394], [-3.083, 3.27, -5.401], [-4.614, 6.532, -5.396], [-3.076, 7.62, -5.381], [-1.545, 2.183, -5.382], [-0.001, 3.262, -5.381], [-3.079, 4.354, -3.848], [-1.539, 5.442, -3.848], [-6.157, 4.354, -3.848], [-4.618, 5.442, -3.848], [0.0, 4.354, -3.848], [-1.539, 1.088, -3.848], [-1.539, 6.531, -2.309], [-3.079, 3.265, -2.309], [-4.618, 6.531, -2.309], [-3.079, 7.619, -2.309], [-1.539, 2.177, -2.309], [0.0, 3.265, -2.309], [-3.079, 4.354, -0.77], [-1.539, 5.442, -0.77], [-6.157, 4.354, -0.77], [-4.618, 5.442, -0.77], [0.0, 4.354, -0.77], [-1.539, 1.088, -0.77], [-1.539, 6.531, 0.77], [-3.079, 3.265, 0.77], [-4.618, 6.531, 0.77], [-3.079, 7.619, 0.77], [-1.539, 2.177, 0.77], [0.0, 3.265, 0.77], [-3.079, 4.354, 2.309], [-1.539, 5.442, 2.309], [-6.157, 4.354, 2.309], [-4.618, 5.442, 2.309], [0.0, 4.354, 2.309], [-1.539, 1.088, 2.309], [-1.539, 6.531, 3.848], [-3.079, 3.265, 3.848], [-4.618, 6.531, 3.848], [-3.079, 7.619, 3.848], [-1.539, 2.177, 3.848], [0.0, 3.265, 3.848], [-3.084, 4.36, 5.382], [-1.539, 5.438, 5.38], [-6.158, 4.353, 5.393], [-4.622, 5.446, 5.4], [0.004, 4.355, 5.397], [-1.537, 1.089, 5.38], [-1.535, 2.173, 6.92], [-1.554, 6.529, 6.918], [-3.078, 3.237, 6.91], [-3.086, 7.608, 6.933], [0.003, 3.257, 6.962], [-4.61, 6.519, 6.978], [-1.533, 1.105, 8.414], [-1.56, 5.466, 8.417], [-3.093, 4.331, 8.424], [-4.605, 5.389, 8.453], [0.003, 0.034, 8.45], [0.0, 4.412, 8.473], [-1.626, 2.017, 10.38], [-4.696, 5.874, 10.466], [-1.664, 5.296, 10.526], [-3.15, 7.941, 10.721], [0.588, 3.695, 11.518], [-3.869, 3.644, 11.572], [-0.071, 5.836, 12.946], [-0.1, 0.952, 12.938], [-1.631, 3.644, 12.969], [-3.238, 6.389, 12.99], [0.675, 3.657, 14.151], [-3.969, 3.656, 14.168], [-1.62, 5.28, 15.425], [-3.195, 8.024, 15.442], [-4.737, 5.838, 15.447], [-1.656, 2.026, 15.452], [-3.961, 3.661, 16.69], [0.658, 3.66, 16.685], [-0.084, 0.927, 17.943], [-1.657, 3.669, 17.928], [-0.121, 5.838, 17.926], [-3.198, 6.378, 17.925], [0.644, 3.656, 19.207], [-3.945, 3.655, 19.225]]}, "structure_relaxed_in_r2scan": {"lattice_angstrom": [[3.079, 4.354, 0.0], [-6.157, 4.354, 0.0], [0.036, -2.209, 33.4]], "species": ["Hf", "Zn", "Hf", "Zn", "Zn", "Zn", "Zn", "Hf", "Zn", "Hf", "Si", "Si", "C", "Si", "C", "C", "C", "Si", "C", "C", "Si", "Si", "Si", "C", "Si", "C", "Si", "C", "Si", "C", "Si", "C", "Si", "C", "Si", "C", "Si", "C", "Si", "C", "Si", "C", "Si", "C", "Si", "C", "Si", "C", "Si", "C", "Si", "C", "Si", "C", "Si", "C", "Si", "C", "Si", "C", "Si", "C", "Si", "C", "Si", "C", "Si", "C", "Si", "C", "Si", "Si", "C", "C", "C", "Si", "C", "C", "Si", "C", "Si", "Si", "Hf", "Zn", "Hf", "Zn", "Zn", "Zn", "Zn", "Hf", "Zn", "Hf", "Zn", "Zn", "Hf", "Zn", "Zn", "Hf", "Zn", "Zn", "Hf", "Zn", "Zn", "Hf", "Zn", "Zn"], "cartesian_positions_angstrom": [[-1.777, 4.243, -12.988], [-0.126, 1.516, -12.97], [-1.697, 7.515, -12.932], [1.431, 3.699, -12.94], [0.702, 5.878, -11.619], [-4.102, 5.899, -11.479], [-1.637, 5.805, -10.728], [-0.178, 3.218, -10.497], [-3.181, 3.746, -10.431], [-3.24, 8.616, -10.368], [1.543, 2.228, -8.465], [-1.529, 6.549, -8.444], [-3.053, 3.192, -8.449], [-1.528, 2.161, -8.409], [0.012, 3.292, -8.398], [-3.07, 7.625, -8.438], [-4.602, 5.417, -6.966], [-3.061, 4.328, -6.967], [-1.543, 5.425, -6.924], [1.559, 5.414, -6.903], [0.0, 4.364, -6.908], [0.014, -0.013, -6.925], [-1.538, 6.528, -5.389], [-3.077, 3.263, -5.395], [-4.609, 6.529, -5.4], [-3.071, 7.617, -5.382], [-1.536, 2.183, -5.379], [0.006, 3.262, -5.38], [-3.079, 4.354, -3.848], [-1.539, 5.442, -3.848], [-6.157, 4.354, -3.848], [-4.618, 5.442, -3.848], [0.0, 4.354, -3.848], [-1.539, 1.088, -3.848], [-1.539, 6.531, -2.309], [-3.079, 3.265, -2.309], [-4.618, 6.531, -2.309], [-3.079, 7.619, -2.309], [-1.539, 2.177, -2.309], [0.0, 3.265, -2.309], [-3.079, 4.354, -0.77], [-1.539, 5.442, -0.77], [-6.157, 4.354, -0.77], [-4.618, 5.442, -0.77], [0.0, 4.354, -0.77], [-1.539, 1.088, -0.77], [-1.539, 6.531, 0.77], [-3.079, 3.265, 0.77], [-4.618, 6.531, 0.77], [-3.079, 7.619, 0.77], [-1.539, 2.177, 0.77], [0.0, 3.265, 0.77], [-3.079, 4.354, 2.309], [-1.539, 5.442, 2.309], [-6.157, 4.354, 2.309], [-4.618, 5.442, 2.309], [0.0, 4.354, 2.309], [-1.539, 1.088, 2.309], [-1.539, 6.531, 3.848], [-3.079, 3.265, 3.848], [-4.618, 6.531, 3.848], [-3.079, 7.619, 3.848], [-1.539, 2.177, 3.848], [0.0, 3.265, 3.848], [-3.075, 4.359, 5.379], [-1.533, 5.439, 5.381], [-6.155, 4.352, 5.388], [-4.616, 5.44, 5.394], [0.009, 4.352, 5.398], [-1.532, 1.086, 5.382], [-1.526, 2.165, 6.923], [-1.539, 6.541, 6.908], [-3.059, 3.238, 6.904], [-3.082, 7.602, 6.923], [0.016, 3.24, 6.964], [-4.6, 6.505, 6.966], [-1.529, 1.093, 8.433], [-1.527, 5.469, 8.399], [-3.067, 4.34, 8.41], [-4.592, 5.369, 8.447], [0.011, 0.018, 8.442], [0.006, 4.403, 8.462], [-1.672, 2.071, 10.368], [-4.702, 5.911, 10.431], [-1.693, 5.374, 10.5], [-3.157, 7.971, 10.723], [0.543, 3.71, 11.486], [-3.893, 3.686, 11.612], [-0.082, 5.859, 12.937], [-0.128, 0.967, 12.931], [-1.641, 3.676, 12.968], [-3.288, 6.405, 12.983], [0.651, 3.676, 14.152], [-3.977, 3.673, 14.181], [-1.632, 5.296, 15.439], [-3.21, 8.041, 15.441], [-4.76, 5.856, 15.44], [-1.674, 2.068, 15.454], [-3.97, 3.683, 16.7], [0.648, 3.684, 16.694], [-0.091, 0.937, 17.955], [-1.669, 3.683, 17.954], [-0.141, 5.852, 17.955], [-3.209, 6.417, 17.942], [0.647, 3.663, 19.213], [-3.96, 3.666, 19.246]]}}], "notes_on_the_results": {"notes": ["the search could add or remove atoms at the chemical potentials given, as if from a reservoir, and the interface energy includes what that gained; had the two crystals been their only source, with pure elements left over, the same cells would give 1.81 J/m², or less if those elements reacted in turn"]}, "run_times": ["structure search with the learned potential PET-MAD (106 atoms): 731 s on 16 vCPUs (AMD EPYC).", "r²SCAN relaxation in our DFT code (106 atoms): 115 s on 16 vCPUs (Intel Xeon).", "r²SCAN single point in our DFT code (106 atoms): 491 s on 16 vCPUs (Intel Xeon)."]}